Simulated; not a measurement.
{"material": "5 layers of BN, stacked as Ab Bc Cb Ac Cb", "series": ["5 layers of BN: the stacking changes"], "method": "Plane-wave PAW DFT in VASP, with static nuclei and a dipole correction, for a free-standing stack. It's relaxed in r²SCAN+rVV10 at 550 eV and 15×15 k-points, and again in each of rev-vdW-DF2, optB86b-vdW and LDA, on that method's own lattice. The lattice is the lone layer's. HSE06-D3(BJ) gives single points on the r²SCAN+rVV10 structures, at 450 eV and 12×12 k-points. Levels are generalised Kohn–Sham ones, on the mesh and the lines of symmetry, or for HSE06 on its mesh and at the main method's edges and valleys. Spin–orbit coupling is left out unless it's named, and starts with spin were tried in r²SCAN+rVV10. Each layer's type of structure is assumed, and it may never have been made in that form. The stacking is chosen, and keeps its threefold symmetry. It needn't be the lowest. The FFT grids are set by hand, so that compared runs share them, and VASP warns wherever one is under its accurate size.", "definitions": "A stacking's letters are its planes' sites from the bottom, with capitals for the anions and a space between layers. Two layers are parallel if the sites run the same way from the first plane of each to its second. The binding energy is against the layers alone on the same lattice, per area of one interface, and a spacing is between the facing planes of atoms. The potential's step is the electrostatic potential in the vacuum above less that below, and so is positive where the dipole points up. An electron's vacuum level is that much higher below than above. The polarisation is the dipole per area, which is ε₀ times the step. The moved electrons are those that cross the middle of a gap as the layers are put together.", "known_errors": ["Against measurements, r²SCAN+rVV10's mean absolute error, as a share of their mean, is 16% for the steps of BN's and four dichalcogenides' parallel stacks of 2 to 6 layers (chiefly Wang et al., arXiv:2108.07659, and Cao et al., arXiv:2407.20303; 14 values, mostly too low; 18% in changes between like cases, with 13 of 16 the right way; mark met); 0.3% for hexagonal layers' lattice constants, against their bulk crystals' (11 values, mostly too high; 2.2% in changes between like cases, with 53 of 53 the right way; mark met); 1.6% for the distances between layers' middles, against their bulk crystals' (13 values, mostly too high; 3.4% in changes between like cases, with 67 of 67 the right way; mark met). The marks are our own, and were set beforehand.", "r²SCAN+rVV10's steps are 10% off measured ones in bilayers and 20% in thicker stacks, for BN and dichalcogenides. It puts MoS₂'s above those of WS₂, MoSe₂ and WSe₂, where the one study of all four puts it lowest.", "The LDA has no long-range dispersion. Its binding energies in an early sample of bilayers differ from r²SCAN+rVV10's by 34% (144 cases, mostly below, and 50% at worst).", "Band edges and gaps weren't checked against measurements. These methods' gaps, HSE06's included, are usually under a free layer's quasiparticle gap."], "layers": [{"layer": "BN", "structure": "a flat honeycomb", "r²SCAN+rVV10": {"own_lattice_constant_A": 2.498, "strain_percent": 0.0, "size_of_its_own_step_V": 0.0}}], "each_layer_against_the_one_below": ["parallel", "antiparallel", "parallel", "parallel"], "lattice_constant_A": {"r²SCAN+rVV10": 2.498, "rev-vdW-DF2": 2.509, "optB86b-vdW": 2.51, "LDA": 2.489}, "binding_energy_meV_per_A2": {"r²SCAN+rVV10": 21.47, "LDA": 10.21}, "spacings_from_the_bottom_A": {"r²SCAN+rVV10": [3.278, 3.276, 3.262, 3.275], "rev-vdW-DF2": [3.273, 3.279, 3.259, 3.269], "optB86b-vdW": [3.26, 3.267, 3.248, 3.255], "LDA": [3.228, 3.26, 3.229, 3.224]}, "potential's_step_mV": {"r²SCAN+rVV10": 115.5, "rev-vdW-DF2": 133.7, "optB86b-vdW": 139.1, "LDA": 151.5, "HSE06-D3(BJ)": 109.2}, "methods_agree_on_its_sign": "yes", "polarisation_pC_per_m": {"r²SCAN+rVV10": 1.023, "rev-vdW-DF2": 1.184, "optB86b-vdW": 1.232, "LDA": 1.341, "HSE06-D3(BJ)": 0.967}, "rise_of_the_mean_potential_at_the_atoms_from_each_layer_to_the_next_mV": {"r²SCAN+rVV10": [142.2, 1.7, -121.6, 90.3], "rev-vdW-DF2": [161.0, 1.4, -135.7, 103.0], "rev-vdW-DF2 with spin–orbit coupling": [161.1, 1.4, -135.7, 103.0], "optB86b-vdW": [161.1, 1.1, -139.6, 112.5], "LDA": [161.2, 0.0, -140.4, 126.6], "HSE06": [132.2, 0.8, -114.7, 88.8]}, "electrons_moved_up_across_each_gap_1e12_per_cm2": {"r²SCAN+rVV10": [-3.29, -0.01, 3.28, -2.99]}, "gap_eV": {"r²SCAN+rVV10": 4.735, "rev-vdW-DF2": 4.105, "rev-vdW-DF2 with spin–orbit coupling": 4.105, "optB86b-vdW": 4.118, "LDA": 3.978, "HSE06": 5.475}, "valence_and_conduction_edges_against_the_vacuum_above_eV": {"r²SCAN+rVV10": [-5.978, -1.243], "rev-vdW-DF2": [-5.905, -1.799], "rev-vdW-DF2 with spin–orbit coupling": [-5.905, -1.799], "optB86b-vdW": [-5.869, -1.751], "LDA": [-5.985, -2.008], "HSE06": [-6.514, -1.039]}, "their_places": {"r²SCAN+rVV10": ["K, with 100%, 0%, 0%, 0% and 0% on the layers from the bottom", "M, with 8%, 37%, 39%, 14% and 2% on the layers from the bottom"], "rev-vdW-DF2 with spin–orbit coupling": ["K, with 100%, 0%, 0%, 0% and 0% on the layers from the bottom", "M, with 8%, 38%, 39%, 12% and 2% on the layers from the bottom"], "HSE06": ["K, with 100%, 0%, 0%, 0% and 0% on the layers from the bottom", "M, with 9%, 36%, 38%, 14% and 2% on the layers from the bottom"]}, "r²SCAN+rVV10_structure": {"cell_A": [[2.1632, -1.2489, 0.0], [2.1632, 1.2489, 0.0], [0.0, 0.0, 27.0]], "fractional_positions": {"N": "0.0000 0.0000 0.2575; 0.3333 0.3333 0.3789; 0.6667 0.6667 0.5002; 0.0000 0.0000 0.6211; 0.6667 0.6667 0.7424", "B": "0.3333 0.3333 0.2575; 0.6667 0.6667 0.3789; 0.3333 0.3333 0.5002; 0.6667 0.6667 0.6210; 0.3333 0.3333 0.7423"}}, "run_times": ["r²SCAN+rVV10 relaxation in VASP, 3 runs (2 atoms): 38 to 86 s each on 8 vCPUs (AMD EPYC).", "r²SCAN+rVV10 relaxation in VASP (10 atoms): 456 s on 16 vCPUs (AMD EPYC).", "r²SCAN+rVV10 single point and bands in VASP (10 atoms): 149 s on 32 vCPUs (AMD EPYC).", "rev-vdW-DF2 relaxation in VASP, 3 runs (2 to 10 atoms): 40 to 472 s each on 8 vCPUs (AMD EPYC, Intel Xeon).", "rev-vdW-DF2 single point and bands in VASP (10 atoms): 102 s on 16 vCPUs (AMD EPYC).", "rev-vdW-DF2 single point and bands with spin–orbit coupling in VASP (10 atoms): 535 s on 32 vCPUs (AMD EPYC).", "optB86b-vdW relaxation in VASP, 3 runs (2 to 10 atoms): 53 to 894 s each on 8 vCPUs (AMD EPYC, Intel Xeon).", "optB86b-vdW single point and bands in VASP (10 atoms): 122 s on 16 vCPUs (AMD EPYC).", "LDA relaxation in VASP, 3 runs (2 to 10 atoms): 17 to 271 s each on 8 vCPUs (AMD EPYC, Intel Xeon).", "LDA single point and bands in VASP (10 atoms): 90 s on 16 vCPUs (AMD EPYC).", "r²SCAN+rVV10 single points with spin in VASP (10 atoms): 455 s on 16 vCPUs (AMD EPYC).", "r²SCAN+rVV10 single points of the layers, together and alone, in VASP (10 atoms): 462 s on 16 vCPUs (AMD EPYC).", "HSE06-D3(BJ) single point in VASP (10 atoms): 367 s on 32 vCPUs (Intel Xeon)."]}